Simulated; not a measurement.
{"formula": "Zr6Ir7Al16", "space_group": "Fm-3m", "property": "orbital make-up of the electronic states", "method": {"name": "r²SCAN, with Löwdin's projections of the states", "program": "our DFT code", "known_error": "In our tests on 61 crystals, our DFT code and VASP agreed within 0.05 eV on a centre and 1 point on a share nine times in ten, but another choice of orbitals often changes a share by 10 to 60% of itself, and typically moves a centre by 0.1 eV, or by 0.3 for an early metal's d and 0.7 for a metal's p."}, "notes": ["Our DFT code projects the states on free atoms' orbitals, made orthogonal by Löwdin's method, and our own script averages over energy, so counts and shares are approximate.", "A shell's centre is the mean energy of the middle 80% of its filled states, over all its element's atoms, and its marks are the means around their 10% and 90% points. Its count includes its share of the bonds, so a formally empty shell has one too.", "Energies are from the Fermi level, and states are counted down to −12 eV, or −17 for Zr 4d and Al 3p. A shell may have gaps between its marks, so its centre is a mean and needn't be a level. Weight in a distant band can pull a mark far out, and the centre too.", "Densities of states are of both spins, and are converged to about 5%, except beside narrow peaks and in dips. Those at the Fermi level are averaged over about 0.1 eV, so beside a steep edge they take in its tail.", "The rest of the states lies in shells that aren't named, such as most elements' outer s, or in no orbital, as between the atoms. Most metals' empty p shells aren't projected on, so their neighbours' counts and shares take in part of that weight.", "These states are calculated without spin–orbit coupling, which would split Ir 5d."], "caution": "The crystal's structure or ground state is in some doubt; see the notes after the results.", "values": {"filled_shells": {"Zr 4d": {"electrons_per_atom": 3.1, "centre_eV": -1.82, "lower_mark_eV": -5.3, "upper_mark_eV": -0.3}, "Ir 5d": {"electrons_per_atom": 8.2, "centre_eV": -3.31, "lower_mark_eV": -5.3, "upper_mark_eV": -1.4}, "Al 3p": {"electrons_per_atom": 2.2, "centre_eV": -3.85, "lower_mark_eV": -7.9, "upper_mark_eV": -0.7}}, "states_at_the_fermi_level_per_eV_per_atom": 0.32, "mean_states_per_eV_per_atom_in_ranges_from_the_fermi_level": {"−1.5 to 0 eV": 0.56, "−0.3 to 0 eV": 0.56, "0 to 0.3 eV": 0.42, "0 to 1.5 eV": 0.26}, "shares_at_the_fermi_level_percent": {"Zr 4d": 42, "Al 3p": 29, "Ir 5d": 19, "the rest": 10}, "states_at_the_fermi_level_per_eV_per_atom_of_its_element": {"Zr 4d": 0.65, "Ir 5d": 0.25, "Al 3p": 0.17}}, "structure": {"cell": {"a": 12.288}, "sites": [["Zr", "24e", 0.3107, 0, 0], ["Ir", "4a", 0, 0, 0], ["Ir", "24d", 0, 0.25, 0.25], ["Al", "32f", 0.1198, 0.1198, 0.1198], ["Al", "32f", 0.3364, 0.3364, 0.3364]], "relaxed_in": "r²SCAN", "starting_structure": "a calculated one from the Materials Project"}, "ground_state": {"method": "r²SCAN", "program": "our DFT code", "energy_above_hull_meV_per_atom": 0, "magnetic_order": "antiferromagnetic", "kind_of_order_is_decided_in_this_method": false}, "notes_on_the_results": {"notes": ["Within 1.5 eV of the Fermi level the density of states, per eV and atom and averaged over about 0.1 eV, is highest (0.76) at −0.35 eV. It stays above half of that from −2.08 to −0.08 eV, which reaches beyond those 1.5 eV. Within 1.5 eV of the Fermi level it is lowest (0.11) at +1.30 eV.", "The remaining notes are on the crystal's structure and ground state.", "The magnetic order is undecided, since the lowest states are too close to rank with confidence. DFT often gives a metal weak moments that the real one lacks, so this one's may not be real."]}, "run_times": {"this_property": ["Our DFT code, r²SCAN single point with density of states (58 atoms, 48 k-points, 384-point k-mesh for the density of states, spin-polarised): 4.2 min on 16 vCPUs (AMD EPYC)."]}}